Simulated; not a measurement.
{"formula": "SrCaSe2", "space_group": "P4/nmm", "property": "point defect", "of": {"defect": "Ca on Sr's site"}, "method": {"name": "r²SCAN+rVV10 supercell at one k-point, searched from several starting structures in PBEsol, corrected for its size, and set against HSE06's band edges", "program": "VASP 6.6.1, with our DFT code for the band edges and the permittivity, and pydefect 0.10.1 for the correction"}, "notes": ["Charges from +2 to −2 were calculated, in a supercell of 48 atoms whose images lie 9.6 Å apart. There, at one mean-value k-point, away from Γ, VASP relaxed 17 defect structures with PBEsol, and then, with r²SCAN+rVV10, the best at each charge that the defect held. A relaxation stops, often at its first step in the second functional, once it is predicted to gain under 4 meV more in the first or 8 meV in the second, and that gain is counted. One that runs out of steps may have up to 50 meV left. The size correction (after Kumagai and Oba) uses a static permittivity of 10.7 to 11.3 by axis.", "An electron that might trap itself beside it wasn't sought. Only the nearest neighbours are listed, so longer bonds may be left out. HSE06 often makes so wide a gap too narrow, by a few tenths of an eV or, in the widest, by over 2 eV, so levels may lie further from one edge or both than is given, and one just inside the true gap may be missed. The edges' error also passes into the formation energies of charged states, and of those with a shallow or localised carrier.", "The remaining notes are on the crystal's structure and ground state.", "The gap in r²SCAN+rVV10 is typically 20 to 30% too narrow, by our tests."], "caution": "Some of these results are doubtful; see the notes after them.", "structure": {"origin_choice": 2, "cell": {"a": 4.31, "c": 12.135}, "sites": [["Sr", "2c", 0.25, 0.25, 0.1284], ["Ca", "2c", 0.25, 0.25, 0.6216], ["Se", "2c", 0.25, 0.25, 0.3809], ["Se", "2c", 0.25, 0.25, 0.8688]], "relaxed_in": "r²SCAN+rVV10", "starting_structure": "a calculated one from the Open Quantum Materials Database"}, "values": {"host_band_gap_eV": 2.99, "stable_charges": [0], "transition_levels": [], "formation_energy_with_fermi_level_at_valence_band_top_eV": {"0": -0.02}, "formation_energy_with_fermi_level_in_mid_gap_eV": -0.02, "growth_for_these_energies": {"favours_the_defect": "most", "chemical_potentials_from_elements_at_0_K_eV": {"Ca": 0.0, "Sr": -0.1}, "in_equilibrium_with": ["the phases into which the crystal would decompose, in its place", "solid CaSe from the Materials Project", "solid SrSe from the Materials Project"]}}, "ground_state": {"method": "r²SCAN+rVV10", "program": "our DFT code", "energy_above_hull_meV_per_atom": 20, "magnetic_order": "none"}, "notes_on_the_results": {"notes": ["Aligned by the mean electrostatic potential, HSE06's valence-band top lies 0.30 eV below r²SCAN+rVV10's, and its conduction-band bottom 0.19 eV above r²SCAN+rVV10's, whose gap is 2.50 eV with the supercell's settings. Unless it is said below, a deep level stays put while those edges move, so its depth changes by that edge's shift.", "The defect is neutral at every Fermi level, with no level in the gap.", "At a charge of 0, it has 6 Se at 2.97 to 3.09 Å, where Sr had 6 Se at 3.05 to 3.15 Å.", "These energies put the crystal 20 meV per atom above its competing phases of other formulas, which is within the functional's error, so it is taken as level with them, which narrows the chemical potentials' range or fixes them.", "With the Fermi level at the valence-band top, the formation energy is 1.78 eV at a charge of +2. By these runs that charge is never stable, and in a larger cell the defect may not keep it.", "When neutral it costs about nothing, so it mixes freely with the host.", "The remaining notes are on the crystal's structure and ground state.", "Another structure of this formula, one from Alexandria in space group R-3m, lies 10 meV per atom below the crystal."], "on_the_method": {"known_error": "This sort of defect wasn't checked systematically, but donors' levels deeper than 0.1 eV were 0.4 eV from measured ones on average, and anion vacancies' 0.6 eV; formation energies were 0.5 eV off for Schottky and Frenkel pairs, nearly all in halides, and a like calculation of neutral oxygen vacancies was 0.8 eV off."}}, "run_times": {"this_property": ["Our DFT code, r²SCAN single point, 2 runs (8 atoms): 6 s (50 k-points) and 8 s (243 k-points) on 4 vCPUs (AMD EPYC).", "Our DFT code, r²SCAN single point with band energies, 4 runs (8 atoms): from 6 s (50 k-points, bands at 5 k-points) to 13 s (50 k-points, bands at 40 k-points) on 4 vCPUs (AMD EPYC), summing to 35 s.", "Our DFT code, HSE06 single point with band energies (8 atoms, 50 k-points, bands at 2 k-points): 43 s on 16 vCPUs (AMD EPYC).", "Our DFT code, r²SCAN DFPT Γ-point phonons, permittivity and Born charges with their ground state (8 atoms, 100 k-points, further k-points of its own for the field's response): 31 s on 16 vCPUs (AMD EPYC).", "pydefect, finite-size charge corrections, 18 runs: 2 to 3 s each on 4 vCPUs, summing to 39 s.", "Its runs, timed or not, include those on the perfect crystal, and any on an element, but not those behind its hull of competing phases."]}}